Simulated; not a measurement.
{"formula": "AgIn5Te4Se4", "space_group": "P-42m", "property": "spin–orbit splittings at the band edges", "method": {"name": "r²SCAN with spin–orbit coupling", "program": "dft", "known_error": "In our tests on 11 semiconductors with no atom heavier than tellurium, r²SCAN's split-off energies were typically 5% under the measured ones (in Carrier and Wei, arXiv:cond-mat/0403409), while its gaps are usually too narrow, and its spin splittings have had only one test against measurement (Sakano et al., arXiv:1205.3005)."}, "notes": ["The bands, and so the gap, were made self-consistent with spin–orbit coupling, with no atom moved.", "The remaining notes are on the crystal's structure and ground state.", "r²SCAN+rVV10 puts Cu's and Ag's filled d levels too high, so such a compound's gap is typically 0.6 to 1.1 eV too narrow, and can close."], "caution": "Some of these results are doubtful; see the notes after them.", "structure": {"cell": {"a": 6.08, "c": 11.983}, "sites": [["Ag", "1a", 0, 0, 0], ["In", "1b", 0.5, 0.5, 0.5], ["In", "4m", 0, 0.5, 0.2634], ["Te", "4n", 0.2735, 0.2735, 0.1215], ["Se", "4n", 0.2318, 0.2318, 0.6023]], "relaxed_in": "r²SCAN+rVV10", "starting_structure": "a calculated one, made by putting other elements into a structure from the Materials Project or the Crystallography Open Database and relaxing it with the learned potential PET-OMat"}, "values": {"r²SCAN_gap_without_the_coupling_eV": 0.36, "r²SCAN_gap_with_the_coupling_eV": 0.37, "valence_top_at": "A", "conduction_bottom_at": "Γ", "valence_spin_splitting_meV": 0, "valence_spin_splitting_coefficient_α_eV_Å": 0.06, "conduction_spin_splitting_meV": 0, "conduction_spin_splitting_coefficient_α_eV_Å": 0.15}, "ground_state": {"method": "r²SCAN+rVV10", "program": "dft", "energy_above_hull_meV_per_atom": 11, "magnetic_order": "none"}, "notes_on_the_results": {"notes": ["r²SCAN's gap with the coupling, 0.37 eV, is well under HSE06's with spin–orbit coupling, 0.72, which can make the spin splittings many times too large.", "Without the coupling, neither edge is a threefold level that lies clear of the other bands, so no split-off energy is given.", "Spins at the valence edge: the band's two branches lie within 1 meV of each other. Near A they part by 2αk, with a linear coefficient α of 0.06 eV Å across [0 0 1] and next to nothing along it. The two branches carry next to no spin.", "Spins at the conduction edge: the band's two branches lie within 1 meV of each other. Near Γ they part by 2αk, with a linear coefficient α of 0.15 eV Å across [0 0 1] and next to nothing along it. The spins turn the opposite way to k as k goes round the point, in Dresselhaus's pattern. Their component along any one axis makes up at most 50% of their squared length, with each direction of k weighted by its splitting squared. Rashba's pattern makes up 0% of the spins' squared length, with the same weights."]}, "run_times": {"this_property": ["r²SCAN single point, 2 runs (14 atoms): 29 s (32 k-points) and 38 s (100 k-points) on 4 vCPUs (AMD EPYC).", "r²SCAN single point with band energies (14 atoms, 75 k-points, bands at 59 k-points): 23 s on 16 vCPUs (AMD EPYC).", "r²SCAN single point with band energies (14 atoms, 75 k-points, bands at 13 k-points): 47 s on 4 vCPUs (AMD EPYC).", "r²SCAN+SOC single point with band energies (14 atoms, 75 k-points, with a search for the band edges over many further k-points): 2.0 min on 16 vCPUs (AMD EPYC).", "Together these used 46 vCPU-minutes."]}}